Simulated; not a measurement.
{"formula": "YPuO5", "space_group": "C2/c", "property": "band gap", "method": {"name": "HSE06, without phonons or spin–orbit coupling", "program": "dft", "known_error": "We have no test on such magnets, and in our tests on four magnetic dioxides of actinides HSE06 missed the measured gap by 0.3 eV on average."}, "notes": ["Whether the gap is direct is judged in the zone of the magnetic cell, which is twice as large as the crystal's primitive cell and folds its bands.", "Spin–orbit coupling, which is left out, splits a partly filled f shell, and may change this gap markedly.", "The remaining notes are on the crystal's structure and ground state.", "A partly filled 5f shell has several states in r²SCAN, and a calculation can end in one that is up to 0.1 eV per atom above the lowest, with another gap and another ranking of the magnetic orders.", "r²SCAN puts the filled 5f levels of plutonium too high and the empty ones too low, so the real gap may be much wider than r²SCAN's, as it was by 1.5 to 2 eV in our tests of three dioxides.", "r²SCAN can choose the wrong magnetic order, or give one to a crystal that really has none."], "caution": "The crystal's structure or ground state is in some doubt; see the notes after the results.", "values": {"band_gap_eV": 3.0, "gap_type": "indirect, but nearly direct", "least_direct_gap_eV": 3.02, "band_gap_with_spin_orbit_eV": null}, "structure": {"cell": {"a": 9.151, "b": 6.448, "c": 8.042, "beta": 116.17}, "sites": [["Y", "4e", 0, 0.4565, 0.25], ["Pu", "4a", 0, 0, 0], ["O", "4e", 0, 0.1093, 0.25], ["O", "8f", 0.0082, 0.3014, 0.9632], ["O", "8f", 0.2269, 0.0132, 0.6172]], "relaxed_in": "r²SCAN", "starting_structure": "a calculated one from the Alexandria database"}, "ground_state": {"method": "r²SCAN", "program": "dft", "energy_above_hull_meV_per_atom": 107, "band_gap_eV": 1.74, "band_gap_with_spin_orbit_eV": 1.4, "magnetic_order": "antiferromagnetic"}, "notes_on_the_results": {"notes": ["HSE06 with spin–orbit coupling isn't set up here for magnets. The change that the coupling makes in r²SCAN would leave a gap of 2.66 eV, but what it does to this partly filled shell there needn't hold in HSE06.", "The remaining notes are on the crystal's structure and ground state.", "The ground state's moments on plutonium are the spins alone, without the orbital moments that spin–orbit coupling brings. The real moments on plutonium, and their order, may be quite different, or they may vanish."]}, "run_times": {"this_property": ["HSE06 single point with band energies, 2 runs (28 atoms, 24 k-points, bands at 7 k-points, spin-polarised): 9.5 to 14 min each on 32 vCPUs (Intel Xeon).", "PBEsol+U single point, 2 runs (28 atoms, 8 k-points, spin-polarised): 38 to 44 s each on 4 vCPUs (Intel Xeon).", "PBEsol+U search for the lowest filling of the orbitals (28 atoms, 8 k-points, spin-polarised, light settings): 3.4 min on 4 vCPUs (Intel Xeon).", "Together these used 13 vCPU-hours."]}}